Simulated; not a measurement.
{"formula": "Y2ZrS5", "space_group": "Pnma", "property": "effective masses", "method": {"name": "r²SCAN without spin–orbit coupling or phonons, as the bare bands' conductivity masses, averaged over each edge's carriers at 300 K", "program": "The DFT code and BoltzTraP2 26.3.1", "known_error": "In our tests against HSE06 with spin–orbit coupling, r²SCAN's mean masses were 8% off for the electrons of 12 semiconductors and 13% off for the holes of nine, which were mostly too light."}, "notes": ["A carrier's mass is the harmonic mean over directions.", "The distance to the next band is the least at one k-point, among the states within 0.1 eV of the edge.", "The remaining notes are on the crystal's structure and ground state.", "The gap in r²SCAN is typically 20 to 30% too narrow, by our tests."], "structure": {"cell": {"a": 11.599, "b": 7.752, "c": 7.267}, "sites": [["Y", "8d", 0.1791, 0.0026, 0.0201], ["Zr", "4c", 0.494, 0.25, 0.0774], ["S", "4c", 0.208, 0.25, 0.3084], ["S", "4c", 0.3186, 0.25, 0.8305], ["S", "4c", 0.497, 0.25, 0.4487], ["S", "8d", 0.0949, 0.0366, 0.6597]], "relaxed_in": "r²SCAN", "starting_structure": "a calculated one from the Materials Project"}, "values": {"electron_mass_mₑ": 0.85, "electron_masses_by_direction_mₑ": {"along b": 0.53, "along c": 1.0, "along a": 1.5}, "electron_density_of_states_mass_mₑ": 0.89, "effective_density_of_conduction_states_at_300_K_per_cm3": 2.1e+19, "conduction_bottom_at": "Γ", "distance_to_the_next_conduction_band_eV": 0.28, "hole_mass_mₑ": 0.73, "hole_masses_by_direction_mₑ": {"along c": 0.55, "along b": 0.82, "along a": 0.96}, "hole_density_of_states_mass_mₑ": 0.69, "effective_density_of_valence_states_at_300_K_per_cm3": 1.4e+19, "valence_top_at": "Γ", "distance_to_the_next_valence_band_eV": 0.12}, "ground_state": {"method": "r²SCAN", "program": "dft", "energy_above_hull_meV_per_atom": 0, "magnetic_order": "none"}, "run_times": {"this_property": ["r²SCAN single point with band energies, 6 runs (32 atoms, 18 k-points): from 10 s (bands at 24 k-points) to 47 s (bands at 320 k-points) on 16 vCPUs (AMD EPYC), summing to 3.4 min.", "BoltzTraP2, band interpolation and Boltzmann transport (32 atoms, 6 bands, 446 irreducible k-points): 13 s on 4 vCPUs (Intel Xeon).", "Together these used 55 vCPU-minutes."]}}